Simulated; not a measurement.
{"formula": "NiRhAs", "space_group": "P4/nmm", "property": "surface energy and work function", "of": {"face": "(1 1 1)", "termination": "As, with Rh at 0.26 Å beneath it as cut"}, "method": {"name": "r²SCAN on a slab", "program": "dft", "known_error": "In our r²SCAN tests, work functions were 0.2 eV too low on average and up to 0.7 (37 faces of 16 crystals), and five elements' mean surface energies within 21% of measurement; compounds' are untested."}, "notes": ["The slab has no spin, so any moment that Ni would take up at the face is left out.", "The surface stress is rough: in our test on one face of a metal, it went from 0.8 to 1.9 N/m with the mesh and the thickness.", "The slab is bare and stoichiometric. A learned potential (PET-OMat) chose its cut and starting positions, from which r²SCAN relaxed it. A reconstruction may have been missed, and no other thickness was tried."], "structure": {"origin_choice": 2, "cell": {"a": 3.586, "c": 6.105}, "sites": [["Ni", "2a", 0.75, 0.25, 0], ["Rh", "2c", 0.25, 0.25, 0.3618], ["As", "2c", 0.25, 0.25, 0.7493]], "relaxed_in": "r²SCAN", "starting_structure": "a measured one from the Crystallography Open Database", "slab": {"atoms": 30, "thickness_A": 11.7, "surface_cell": {"a": 5.07, "b": 7.08, "gamma": 69.0}}}, "values": {"surface_energy_J_per_m2": 1.38, "work_function_eV": 4.92, "tensile_surface_stress_averaged_over_directions_N_per_m": 2.7, "outer_atoms_move_out_from_slab_middle_A": {"As": -0.07}}, "ground_state": {"method": "r²SCAN", "program": "dft", "energy_above_hull_meV_per_atom": 0, "magnetic_order": "none"}, "notes_on_the_results": {"notes": ["The cut breaks 11.9 Ni–As (2.36 Å), 11.9 Ni–Rh (2.84 Å), 11.9 Rh–As (2.62 Å), 6.0 Ni–Ni (2.54 Å) and 6.0 Rh–Rh (3.05 Å) bonds per nm², for the two new faces together."]}, "run_times": {"this_property": ["The learned potential PET-OMat, first guess at the structure, which DFT may not use (6 atoms): 13 s on 4 vCPUs (AMD EPYC).", "The learned potential PET-OMat, screening and relaxations of candidate slabs, 3 runs (at most 112 atoms): from 26 s (1 face) to 2.8 min (12 faces) on 16 vCPUs (AMD EPYC), summing to 4.6 min.", "r²SCAN relaxation in a fixed cell, 3 runs (cell with vacuum, 5 steps): from 18 s (18 atoms, 121 k-points) to 46 s (30 atoms, 64 k-points) on 16 vCPUs (AMD EPYC), summing to 1.7 min.", "r²SCAN single point, 3 runs (cell with vacuum): from 22 s (18 atoms, 256 k-points) to 69 s (30 atoms, 121 k-points) on 16 vCPUs (AMD EPYC), summing to 2.1 min.", "r²SCAN single point, 3 runs (6 atoms): from 20 s (2,816 k-points) to 2.0 min (3,388 k-points) on 4 vCPUs (AMD EPYC), summing to 3.0 min.", "Together these used 2.4 vCPU-hours.", "These runs were for 3 cuts of its faces together."]}}